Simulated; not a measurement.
{"formula": "Ti7VN8", "space_group": "Fm-3m", "property": "dilute substitutional solute", "of": {"solute": "Sr"}, "method": {"name": "r²SCAN supercell, relaxed in a fixed cell and corrected for its strain", "program": "dft", "known_error": "In pure non-magnetic metals, plain r²SCAN missed 22 measured heats of solution by 0.13 eV on average and up to 0.5, 32 changes of volume by 0.6 Å³ and up to 3.8, with transition metals' the worst, and 18 bindings with a vacancy by 0.07 eV and up to 0.2, and all three heats at saturation were 0.3 to 0.7 eV too high; no compound was checked; no magnet was checked in this functional."}, "notes": ["One atom of Sr took the place of one of V or Ti or N in a ferrimagnetic supercell of 96 atoms that repeats every 10.4 Å, and the atoms were relaxed in the fixed cell. Each of five unlike sites was calculated.", "No site between the atoms was calculated. Each relaxation kept its starting symmetry, so a lower form with less would have been missed. Zero-point motion and the entropy of vibrations are left out.", "An element's sites are numbered in the order in which the structure lists them.", "The remaining notes are on the crystal's structure and ground state.", "r²SCAN can give a metal moments that are too large, or that the real one lacks, and can choose the wrong order."], "caution": "Some of these results are doubtful; see the notes after them.", "structure": {"cell": {"a": 8.452}, "sites": [["Ti", "4a", 0, 0, 0], ["Ti", "24d", 0, 0.25, 0.25], ["V", "4b", 0.5, 0.5, 0.5], ["N", "8c", 0.25, 0.25, 0.25], ["N", "24e", 0.249, 0, 0]], "relaxed_in": "r²SCAN", "starting_structure": "an ordered model of a disordered alloy, made by putting other elements into a structure from the Materials Project or the Crystallography Open Database and relaxing it with the learned potential PET-OMat"}, "values": {"replaces": "V", "heat_of_solution_from_its_element_eV": 2.18, "chemical_potential_of_the_replaced_atom_for_that_heat_from_its_element_eV": -1.68, "heat_of_solution_at_saturation_eV": 3.86, "change_of_volume_Å3_per_solute_atom": 13.6}, "ground_state": {"method": "r²SCAN", "program": "dft", "energy_above_hull_meV_per_atom": 5, "magnetic_order": "ferrimagnetic"}, "notes_on_the_results": {"notes": ["Its heat of solution on V is 2.18 eV, counted from fcc Sr (space group Fm-3m, ferromagnetic in r²SCAN, unlike the real metal; the moments lower it by about 8 meV per atom). That is for the growth of the host that favours the solute most, with a chemical potential, counted from the element at 0 K, of −1.68 eV for V, in equilibrium with N₂ gas at 1000 K and 1 bar and solid TiN from the Materials Project. It would be 2.21 eV on Ti1, 2.21 eV on Ti2, 12.01 eV on N2 and 12.59 eV on N1, in the growth that favours each. So those differences aren't site preferences. In a growth in which the host is poorest in V, the Sr prefers the site of V to that of Ti1 by 0.03 eV. In a growth in which the host is poorest in Ti, the Sr prefers the site of V to that of Ti1 by 0.03 eV. In a growth in which the host is poorest in N, the Sr prefers the site of V to that of Ti1 by 0.03 eV. At saturation the heat on V is 3.86 eV, with chemical potentials, counted from the elements at 0 K, of −0.57 eV for Sr and −0.57 eV for V, in equilibrium with solid TiN from the Materials Project and solid Sr₂VN₃ from the Materials Project. The higher that is, the less dissolves.", "Relaxing moves the nearest atoms: 6 N by 0.18 Å outwards on average. By the cell's stress and the host's bulk modulus, each atom of Sr would swell the crystal by 13.6 Å³, or 144% of a mean atom's volume. For the fixed cell's strain, 0.12 eV has been taken off its energy there. For so large a misfit, larger cells changed the heats by up to 0.2 eV in our tests. The Sr has next to no moment. It changes the crystal's net moment by −1.74 μB."]}, "run_times": {"this_property": ["Choice of a supercell: 2 s on 16 vCPUs (Intel Xeon).", "r²SCAN single point, 6 runs (spin-polarised): from 31 s (16 atoms, 1,080 k-points) to 7.6 min (96 atoms, 180 k-points) on 16 vCPUs, summing to 22 min.", "r²SCAN single point, 2 runs (96 atoms, 180 k-points, spin-polarised): 7.0 to 7.1 min each on 32 vCPUs (AMD EPYC).", "r²SCAN relaxation in a fixed cell, 10 runs (96 atoms, 3×3×3 k-mesh, spin-polarised): from 1.7 min (5 steps) to 16 min (13 steps) on 16 vCPUs (AMD EPYC), summing to 48 min.", "Together these used 26 vCPU-hours.", "Its runs, timed or not, include those on the perfect crystal, but not any shared ones behind its elements' energies and its competing phases."]}}